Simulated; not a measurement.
{"formula": "CaCuGe2O6", "space_group": "C2/c", "property": "electronic permittivity and Born charges", "method": {"name": "HSE06 perturbation theory, with the ions held, on the structure from r²SCAN, in its magnetic order", "program": "dft", "known_error": "In our tests of HSE06 on 15 magnetic insulators, beside four in which it gave no value or didn't finish, the electronic permittivity was typically 6% from the measured one, and no crystal's mean error was much over 10%, except in two compounds of Eu, whose values were 20 and 51% too high."}, "notes": ["The indices and the reflectance, at normal incidence, hold well below the gap and above the vibrations, and the polarisability is by Clausius and Mossotti's relation. A single permittivity is a mean over directions, and the single index and the reflectance follow from the mean electronic permittivity. The principal indices are listed lowest first, and the birefringence is their spread.", "Tensors have x along a and y in the plane of a and b, and a Born tensor is that of the atom at its site's listed position, with a row for each direction of the field. An element's sites are numbered in the structure's order.", "The structure's stability wasn't tested in HSE06.", "The remaining notes are on the crystal's structure and ground state.", "A real form can lie above another if it is made at high pressure or temperature. DFT can also misrank two forms, as r²SCAN puts rutile above anatase, and hcp Co above bcc.", "r²SCAN can choose the wrong magnetic order, or give one to a crystal that really has none."], "caution": "Some of these results are doubtful; see the notes after them.", "values": {"electronic_permittivity": 3.43, "refractive_index": 1.85, "principal_refractive_indices": [1.824, 1.829, 1.899], "birefringence": 0.075, "reflectance_below_the_gap": 0.089, "electronic_polarisability_Å3_per_formula_unit": 12.8, "electronic_permittivity_tensor": [[3.43, 0, 0.13], [0, 3.35, 0], [0.13, 0, 3.5]], "born_charges_e": [{"site": "Ca", "mean": 2.46, "tensor": [[2.43, 0, 0.08], [0, 2.35, 0], [0.1, 0, 2.61]]}, {"site": "Cu", "mean": 2.3, "tensor": [[2.32, 0, 0.3], [0, 2.21, 0], [0.16, 0, 2.37]]}, {"site": "Ge", "mean": 3.35, "tensor": [[3.16, -0.33, 0.04], [0.2, 3.31, -0.1], [0.13, 0.02, 3.58]]}, {"site": "O1", "mean": -1.88, "tensor": [[-2.11, 0.05, -0.38], [0.05, -1.62, -0.07], [-0.31, -0.05, -1.9]]}, {"site": "O2", "mean": -1.88, "tensor": [[-1.79, 0.56, -0.19], [0.4, -2.05, 0.17], [-0.24, 0.09, -1.78]]}, {"site": "O3", "mean": -1.98, "tensor": [[-1.63, -0.23, 0.33], [-0.15, -1.92, 0.59], [0.29, 0.67, -2.39]]}]}, "structure": {"cell": {"a": 10.281, "b": 9.068, "c": 5.373, "beta": 107.49}, "sites": [["Ca", "4e", 0, 0.197, 0.25], ["Cu", "4e", 0, 0.5955, 0.25], ["Ge", "8f", 0.2181, 0.0988, 0.7879], ["O", "8f", 0.105, 0.4055, 0.1171], ["O", "8f", 0.1422, 0.2623, 0.6626], ["O", "8f", 0.1428, 0.028, 0.0226]], "relaxed_in": "r²SCAN", "starting_structure": "a measured one from the Crystallography Open Database"}, "ground_state": {"method": "r²SCAN", "program": "dft", "energy_above_hull_meV_per_atom": 49, "magnetic_order": "antiferromagnetic"}, "notes_on_the_results": {"notes": ["Where the gap without exact exchange is narrow or closed, as it is here, HSE06's electronic permittivity can be far off.", "The remaining notes are on the crystal's structure and ground state.", "Another structure of this formula, a measured one (COD 2100248) in space group P2_1/c, lies 12 meV per atom below the crystal.", "Without a U, the gap in r²SCAN of a compound with moments on an open d shell can be several times too narrow."]}, "run_times": {"this_property": ["HSE06 single point (20 atoms, 36 k-points, spin-polarised): 76 s on 16 vCPUs (AMD EPYC).", "HSE06 DFPT permittivity and Born charges with their ground state (20 atoms, 36 k-points, spin-polarised): 21 min on 32 vCPUs (AMD EPYC).", "Together these used 12 vCPU-hours."]}}